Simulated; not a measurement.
{"formula": "Rb3CaPu2S6", "space_group": "C2/m", "property": "band gap", "method": {"name": "HSE06, without phonons or spin–orbit coupling", "program": "dft", "known_error": "We have no test on such magnets, and in our tests on four magnetic dioxides of actinides HSE06 missed the measured gap by 0.3 eV on average."}, "notes": ["HSE06 with spin–orbit coupling isn't set up here for magnets.", "Spin–orbit coupling, which is left out, splits a partly filled f shell, and may change this gap markedly.", "Coordinates of k are in the reciprocal axes of the conventional cell.", "The remaining notes are on the crystal's structure and ground state.", "A partly filled 5f shell has several states in r²SCAN, and a calculation can end in one that is up to 0.1 eV per atom above the lowest, with another gap and another ranking of the magnetic orders.", "r²SCAN+rVV10 can give a metal moments that are too large, or that the real one lacks, and can choose the wrong order."], "caution": "The crystal's structure or ground state is in some doubt; see the notes after the results.", "structure": {"cell": {"a": 7.112, "b": 12.396, "c": 7.945, "beta": 107.59}, "sites": [["Rb", "2a", 0, 0, 0], ["Rb", "4g", 0, 0.338, 0], ["Ca", "2d", 0, 0.5, 0.5], ["Pu", "4h", 0, 0.1672, 0.5], ["S", "4i", 0.2185, 0, 0.6922], ["S", "8j", 0.237, 0.3279, 0.6953]], "relaxed_in": "r²SCAN+rVV10", "starting_structure": "a calculated one from the Alexandria database"}, "values": {"band_gap_eV": 0.3, "gap_type": "direct", "valence_top_at": "zone-boundary point k = (0, 1, 0.5)", "conduction_bottom_at": "zone-boundary point k = (0, 1, 0.5)", "least_direct_gap_eV": 0.3, "band_gap_with_spin_orbit_eV": null}, "ground_state": {"method": "r²SCAN+rVV10", "program": "dft", "energy_above_hull_meV_per_atom": 0, "band_gap_eV": 0.0, "band_gap_with_spin_orbit_eV": 0.0, "magnetic_order": "ferromagnetic", "kind_of_order_is_decided_in_this_method": false}, "notes_on_the_results": {"notes": ["Both edges belong to the majority spin.", "The remaining notes are on the crystal's structure and ground state.", "The ground state's moments on plutonium are the spins alone, without the orbital moments that spin–orbit coupling brings. The real moments on plutonium, and their order, may be quite different, or they may vanish.", "The magnetic order is undecided, since an order that lay near or below parallel spins in rougher runs has no final run on this structure.", "A distortion to a lower symmetry strains the crystal by up to 0.7% and shifts atoms by up to 0.02 Å, which is averaged out in the structure that is given.", "The ground state's Fermi level lies less than 0.1 eV above a gap of about 0.6 eV, with 1 electron between them for every 12 atoms. r²SCAN puts the filled 5f levels of plutonium too high and the empty ones too low, which can close a gap, and then makes its magnetic order unreliable."]}, "run_times": {"this_property": ["HSE06 single point with band energies, 3 runs (12 atoms, 48 k-points, spin-polarised): from 25 min (bands at 8 k-points) to 44 min (bands at 7 k-points) on 32 vCPUs (Intel Xeon), summing to 1.7 h.", "PBEsol+U single point, 2 runs (12 atoms, 8 k-points, spin-polarised): 10 to 27 s each on 4 vCPUs (Intel Xeon).", "PBEsol+U search for the lowest filling of the orbitals (12 atoms, 8 k-points, spin-polarised, light settings): 52 s on 4 vCPUs (Intel Xeon).", "Together these used 54 vCPU-hours."]}}